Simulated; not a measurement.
{"formula": "Zr6CoZn5", "space_group": "Immm", "property": "relaxed structure and formation energy", "method": {"name": "r²SCAN", "program": "dft", "known_error": "On magnetic metals in our tests, it missed measured formation enthalpies by 0.08 eV per atom and volumes by 2% on average. Its competing phases and elements may have used any of our builds. Put on one zero, their energies agreed within 0.13 meV per atom in nine of ten, but about one magnetic run in fifty ended in another state."}, "notes": ["A learned potential took the relaxation's first steps, and DFT finished it. No distortion of lower symmetry was looked for, except any that an order of spins or orbitals brings, so the crystal may be unstable against one.", "The hull is built from a list of measured and predicted phases of these elements, in the same method. Most of those were relaxed by a learned potential and then loosely by DFT, which in a few left the potential's cell as it was.", "In our tests the cohesive energies of 22 transition metals missed by 0.4 eV per atom on average, and a compound carries its elements' errors in proportion.", "The states at the Fermi level are averaged over about 0.1 eV.", "A label such as Zr1 counts that element's sites, in the structure's order.", "The formation energy is relative to ω-Zr (lower in r²SCAN than its usual form), ferromagnetic fcc Co (lower in r²SCAN than its usual form) and hcp Zn.", "Our list of phases has no other structure of this formula, so none was compared.", "r²SCAN puts the magnetic metals Cr, Fe and Co too low in energy beside many of their compounds, so one that has been made can seem unstable, most of all where that element is among its competing phases. In our tests, the formation energies of CoSb, Co₂P, Zr₂Co, HfCo₂, FeGe, FeSi and Cr₃Si lay about 0.1 to 0.2 eV per atom above measured ones, but those of Pt's alloys with Cr or Fe (CrPt₃, FePt, FePt₃ and Fe₃Pt) lay about as far below.", "r²SCAN can give a metal moments that are too large, or that the real one lacks, and can choose the wrong order."], "values": {"formation_energy_eV_per_atom": -0.307, "energy_above_hull_meV_per_atom": 14, "cohesive_energy_eV_per_atom": 4.16, "band_gap_eV": 0.0, "states_at_fermi_level_per_eV_per_atom": 0.53, "unenhanced_sommerfeld_coefficient_mJ_per_K2_per_mol_of_atoms": 1.26, "density_g_per_cm3": 7.13, "volume_Å3_per_atom": 18.1, "magnetic_order": "antiferromagnetic", "kind_of_order_is_decided_in_this_method": true, "net_moment_μB_per_formula_unit": 0.0, "dimensions_of_bonding": 3, "is_polar": false, "nearest_neighbours_Å": {"Zr–Co": 2.82, "Zr–Zn": 2.85}, "neighbours": {"Zr1": "2 Co at 2.84 Å, 6 Zn (2 at 2.86 and 4 at 2.89 Å) and 6 Zr (1 at 3.23, 4 at 3.28 and 1 at 3.39 Å)", "Zr2": "1 Co at 2.82 Å, 7 Zn (3 at 2.85, 3 at 2.88 and 1 at 2.89 Å) and 6 Zr (1 at 3.27, 2 at 3.28 and 3 at 3.36 Å)", "Co": "8 Zr (4 at 2.82 and 4 at 2.84 Å) and 6 Zn (2 at 3.31 and 4 at 3.32 Å)", "Zn1": "8 Zr (4 at 2.85 and 4 at 2.89 Å), 4 Zn at 3.31 Å and 2 Co at 3.31 Å", "Zn2": "8 Zr (4 at 2.85, 2 at 2.86 and 2 at 2.89 Å), 4 Zn (2 at 3.29 and 2 at 3.31 Å) and 2 Co at 3.32 Å", "Zn3": "8 Zr (6 at 2.88 and 2 at 2.89 Å) and 6 Zn (2 at 3.29 and 4 at 3.31 Å)"}, "lowest_mixture_of_other_formulas": [{"formula": "ZrZn", "space_group": "Pm-3m", "share_of_atoms": 0.833, "formation_energy_eV_per_atom": -0.322, "structure_is_from": "the Materials Project"}, {"formula": "ZrCo", "space_group": "Pm-3m", "share_of_atoms": 0.167, "formation_energy_eV_per_atom": -0.318, "structure_is_from": "the Materials Project"}], "energy_above_that_mixture_meV_per_atom": 14}, "structure": {"cell": {"a": 4.677, "b": 6.625, "c": 14.022}, "sites": [["Zr", "4g", 0, 0.2441, 0], ["Zr", "8l", 0, 0.2533, 0.3359], ["Co", "2b", 0, 0.5, 0.5], ["Zn", "2c", 0.5, 0.5, 0], ["Zn", "4i", 0, 0, 0.1684], ["Zn", "4j", 0.5, 0, 0.3333]], "relaxed_in": "r²SCAN", "before_relaxation": {"source": "a calculated one from the Alexandria database", "space_group": "Immm", "cell": {"a": 4.699, "b": 6.656, "c": 14.065}, "sites": [["Zr", "4g", 0, 0.2426, 0], ["Zr", "8l", 0, 0.2546, 0.337], ["Co", "2b", 0, 0.5, 0.5], ["Zn", "2c", 0.5, 0.5, 0], ["Zn", "4i", 0, 0, 0.171], ["Zn", "4j", 0.5, 0, 0.3331]]}}, "run_times": {"relaxation_and_ground_state": ["The learned potential PET-OMat, first guess at the structure, which DFT may not use (12 atoms): 10 s on 4 vCPUs (AMD EPYC).", "r²SCAN single point, 2 runs (12 atoms): 11 s (192 k-points, light settings) and 17 s (48 k-points, spin-polarised) on 4 vCPUs (AMD EPYC).", "r²SCAN single point, 9 runs (spin-polarised): from 10 s (12 atoms, 192 k-points, light settings) to 53 s (24 atoms, 216 k-points) on 16 vCPUs (AMD EPYC), summing to 3.9 min.", "r²SCAN relaxation (12 atoms, 200 k-points, spin-polarised, 5 steps): 23 s on 16 vCPUs (AMD EPYC).", "r²SCAN single point with band energies (24 atoms, 216 k-points, bands at 150 k-points, spin-polarised): 1.8 min on 16 vCPUs (AMD EPYC).", "Together these used 99 vCPU-minutes."]}}